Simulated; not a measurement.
{"material": "amorphous SiO₂/largely crystalline HfO₂ with an oxide layer of 50% Al and 50% Dy, at 3.6×10¹⁴ cations/cm²", "family": "thinner and thicker dipole layers between amorphous silica and largely crystalline hafnia", "design": {"dopant": "Al", "codopant": "Dy", "share": 50, "cations": 4}, "added_cations_1e14_per_cm2": {"Al": 1.81, "Dy": 1.81}, "method": "Learned potentials made this structure. NEP89 quenched the two films, and PET-MAD relaxed them, and then, with every mass set to 25 u, melted the middle of the stack at 5000 K, held it at 3200 K for 4.5 ps, cooled it to 1400 K in 9 ps and then to 100 K, and relaxed it. r²SCAN in our DFT code at 500 eV (PAW, Γ point, dipole correction) then relaxed it for up to 12 steps, towards 0.12 eV/Å. Atoms tagged 0 stayed where the potentials put them, and those tagged 2 moved as one body. The undoped stacks' and crystalline oxides' values were calculated beforehand in our DFT code, with the same PAW files. A threshold shift is the vacuum step of a blank, which is the same stack with a layer of HfO₂, less this stack's. The learned potential is poor for open 4f shells, so it melted Y in place of Dy, and only the DFT relaxation tells the two apart. There Dy is trivalent, with its 4f electrons held in the core, so their levels are left out of the gap. The blank's layer has as many cations as this one. What HSE06 adds to the blank is taken from a blank with eight. No cell was tested for whether bonds still join the silica to the hafnia.", "check_against_measurements": "At this dose the method failed its check. With La, Al and Y, mean shifts from the blank were 0.165 V off, where predicting no shift gives 0.166, though the three came out in the measured order. From the stack with no layer, which wasn't the check's zero, they were 0.05 V off. The measured values were interpolated or scaled from other doses, and the other elements and quantities are unchecked at this one. Measured with Al alone, in other stacks: +40 mV for each 10¹⁴/cm² (Suarez-Segovia et al., IEEE Electron Device Letters), and +0.12 V for 0.56 nm of its oxide (Zheng et al., IEEE Transactions on Electron Devices, 2022). Measured with Dy alone, in other stacks: about −0.25 V from a 1 nm cap, of which an unknown share reached the interface (Van Elshocht et al., Journal of Vacuum Science and Technology B 27, 209, 2009).", "limits": "There is no silicon channel, gate metal or fixed charge, and the layer was put at the interface by hand. The potentials have no explicit long-range electrostatics. PET-MAD's energies favour large dipoles more than r²SCAN's do, so it probably exaggerates differences between layers. The slab's free faces can set its gap. The melt's height is fixed by an assumed volume for each oxide, which the added thickness mostly repeats.", "note": "This is one small glass. Its step scatters from glass to glass by 0.6 to 1.2 V, depending on the layer, so only the mean of many is a prediction. A state's shares are as our DFT code divides it among the atoms, and another division would give other shares.", "caution": "Some of these results are doubtful; see the notes after them.", "zero_of_the_shifts": "The blank only adds HfO₂ to HfO₂, which should shift nothing, yet its vacuum step lies 0.21 ± 0.05 V from that of the stack with no layer, for an unknown cause. So the zero of these shifts is unsure by about that much, and those from the blank were mostly more negative than the measured ones. This layer's mean shift is negative from the blank and positive from the stack with no layer, so the calculation doesn't show which way it moves a threshold.", "threshold_shift_of_all_cells_V": {"mean": -0.112, "standard_error": 0.088, "cells": 124, "mean_from_the_stack_with_no_layer": 0.103}, "r2SCAN": {"vacuum_step_hafnia_less_silica_eV": -0.266, "slab_gap_eV": 4.403, "highest_filled_state_shares": {"Si": 0.0, "O": 0.96, "Hf": 0.04, "Al": 0.0, "Dy": 0.0}, "lowest_empty_state_shares": {"Si": 0.0, "O": 0.4, "Hf": 0.59, "Al": 0.01, "Dy": 0.0}, "threshold_shift_V": -0.233, "largest_force_left_eV_per_angstrom": 0.107, "dopants": {"Al": {"effective_coordination_number": 3.9, "oxygen_bond_angstrom": 1.75, "share_of_its_oxygens_on_Si": 0.5, "share_of_its_oxygens_on_Hf": 0.5}, "Dy": {"effective_coordination_number": 5.53, "oxygen_bond_angstrom": 2.296, "share_of_its_oxygens_on_Si": 0.46, "share_of_its_oxygens_on_Hf": 0.77}}, "Si_O_Si_bridges": 43, "oxygens_on_one_Si": 10, "O_O_bonds": 0}, "structure_from_the_learned_potentials": {"cell_angstrom": [10.5, 10.5, 29.0], "elements": "Si O O Si Si Si Si O O Si Si O Si O O O O O O Si O O Si O O O O Si O Si O Si O O O O O O Si O O O Si O Si O Si Si O Si O Si Si O O Si O O O O O O O Si O Si O O O O O O O O O O Hf O O O O O O Hf Hf O Hf Hf Hf Hf O Hf O O Hf Hf Hf O O O O O O Hf Hf O O O O O O O Hf O O Hf O O O O O Hf O Hf O O O O O O O Hf O Hf O Hf Hf O O O Hf O Hf Hf Al Dy O O Dy O Al O O O", "tags": "1110011111001010100011011001101010001010101110000111001010011011011101011112112112111111121112112111212211211121221112212111221212211211211122111111111111", "positions_angstrom": [[10.441, 9.219, 13.978], [4.834, 4.718, 10.835], [3.648, 7.721, 10.846], [3.596, 3.694, 6.798], [5.059, 10.08, 8.618], [6.849, 6.779, 13.554], [10.5, 3.768, 12.928], [9.819, 9.647, 12.507], [7.629, 5.799, 14.54], [2.175, 7.288, 11.36], [6.963, 6.134, 8.385], [6.933, 4.547, 8.676], [10.113, 9.233, 10.961], [4.485, 0.013, 5.407], [6.245, 3.749, 12.967], [4.47, 0.942, 7.922], [9.554, 10.073, 15.062], [0.477, 1.61, 8.065], [4.698, 9.013, 7.47], [1.615, 8.083, 7.257], [5.389, 6.206, 13.037], [10.248, 5.901, 9.498], [4.222, 6.594, 6.751], [10.348, 4.288, 11.421], [7.821, 3.325, 11.014], [10.227, 4.294, 7.407], [6.672, 10.283, 8.784], [4.557, 9.009, 11.286], [3.588, 4.305, 13.128], [5.058, 1.201, 6.404], [6.552, 8.159, 14.403], [3.952, 9.093, 6.006], [10.217, 10.497, 9.951], [4.401, 7.62, 5.47], [2.312, 8.982, 6.048], [0.42, 6.954, 7.184], [2.27, 7.27, 12.984], [8.428, 6.353, 7.683], [4.344, 3.404, 9.942], [5.656, 6.439, 7.493], [0.967, 8.3, 10.921], [4.059, 3.789, 8.345], [2.922, 2.797, 12.671], [3.349, 2.667, 11.074], [7.13, 3.192, 9.566], [4.502, 2.638, 5.954], [7.608, 0.792, 7.885], [0.862, 3.185, 7.882], [8.03, 2.126, 8.757], [7.402, 7.842, 10.928], [7.264, 1.351, 12.975], [0.746, 4.908, 10.275], [9.959, 5.845, 7.923], [2.048, 3.235, 6.782], [8.779, 8.484, 10.424], [10.395, 0.1, 8.319], [6.811, 6.961, 9.739], [1.39, 3.783, 9.309], [3.802, 5.15, 6.149], [4.341, 9.994, 10.028], [3.518, 1.792, 13.765], [8.996, 0.065, 7.456], [0.372, 4.942, 13.967], [5.069, 4.727, 12.448], [0.916, 9.347, 8.057], [7.586, 2.853, 12.56], [5.681, 2.5, 9.83], [6.168, 8.78, 11.407], [6.688, 1.162, 6.569], [1.96, 5.78, 10.857], [2.917, 7.122, 7.666], [7.777, 6.984, 12.25], [4.068, 5.495, 18.888], [3.104, 0.333, 16.731], [9.138, 7.6, 19.741], [6.794, 0.376, 23.593], [5.272, 7.843, 15.992], [1.101, 8.375, 19.334], [8.724, 6.153, 21.952], [4.588, 2.246, 16.656], [6.581, 1.714, 18.571], [9.988, 4.112, 21.211], [8.267, 1.407, 16.252], [7.965, 2.943, 17.444], [9.496, 5.987, 15.164], [2.596, 7.46, 17.447], [0.565, 4.083, 17.314], [5.13, 7.224, 19.148], [0.218, 2.477, 20.282], [5.322, 5.953, 22.462], [9.286, 9.984, 18.578], [5.705, 2.22, 20.5], [4.668, 8.909, 17.705], [3.634, 9.544, 22.42], [2.654, 9.293, 18.235], [10.387, 6.066, 20.656], [7.66, 7.731, 21.246], [2.605, 3.869, 16.723], [9.252, 4.251, 16.39], [3.616, 8.177, 20.06], [6.706, 4.954, 23.436], [9.197, 7.333, 16.79], [0.426, 7.654, 21.716], [5.554, 9.995, 22.402], [0.617, 7.357, 17.628], [0.89, 9.375, 16.994], [7.468, 2.819, 21.503], [6.147, 6.298, 20.653], [4.601, 5.838, 15.901], [4.166, 2.968, 19.133], [2.046, 2.616, 21.337], [0.889, 5.854, 16.213], [2.798, 0.688, 21.165], [6.12, 8.023, 22.572], [0.824, 1.975, 16.854], [5.468, 0.358, 17.535], [0.143, 5.624, 18.674], [6.439, 0.408, 20.785], [4.68, 4.24, 21.439], [1.452, 0.818, 19.308], [3.568, 6.684, 22.964], [3.052, 4.276, 20.373], [6.535, 4.247, 17.52], [10.081, 0.39, 16.903], [8.603, 9.41, 21.864], [9.947, 0.944, 21.308], [1.452, 9.731, 14.052], [8.959, 2.54, 23.542], [10.162, 7.651, 14.24], [1.895, 5.779, 20.93], [4.514, 1.43, 21.989], [7.975, 8.36, 18.055], [7.001, 9.614, 16.872], [8.236, 1.069, 22.423], [6.4, 7.027, 17.531], [10.261, 9.431, 20.537], [8.36, 4.196, 22.637], [9.547, 2.81, 18.65], [1.583, 3.471, 19.024], [3.911, 0.452, 19.231], [2.518, 7.812, 21.72], [1.513, 9.743, 21.468], [2.695, 1.967, 17.945], [4.619, 4.364, 17.286], [3.949, 1.187, 15.303], [7.375, 10.493, 14.59], [3.997, 9.594, 12.653], [5.314, 0.104, 15.414], [2.63, 5.908, 14.823], [9.02, 3.213, 13.311], [2.855, 8.83, 13.687], [6.688, 8.555, 19.632], [1.313, 2.789, 12.878], [3.556, 8.016, 15.035]]}, "structure_after_r2SCAN": {"cell_angstrom": [10.5, 10.5, 29.0], "elements": "Si O O Si Si Si Si O O Si Si O Si O O O O O O Si O O Si O O O O Si O Si O Si O O O O O O Si O O O Si O Si O Si Si O Si O Si Si O O Si O O O O O O O Si O Si O O O O O O O O O O Hf O O O O O O Hf Hf O Hf Hf Hf Hf O Hf O O Hf Hf Hf O O O O O O Hf Hf O O O O O O O Hf O O Hf O O O O O Hf O Hf O O O O O O O Hf O Hf O Hf Hf O O O Hf O Hf Hf Al Dy O O Dy O Al O O O", "tags": "1110011111001010100011011001101010001010101110000111001010011011011101011112112112111111121112112111212211211121221112212111221212211211211122111111111111", "positions_angstrom": [[10.472, 9.364, 13.933], [4.866, 4.785, 10.836], [3.674, 7.753, 10.832], [3.596, 3.694, 6.798], [5.059, 10.08, 8.618], [6.879, 6.891, 13.587], [10.552, 3.851, 12.968], [9.817, 9.742, 12.47], [7.703, 5.932, 14.56], [2.2, 7.326, 11.349], [6.963, 6.134, 8.385], [6.933, 4.547, 8.676], [10.125, 9.26, 10.951], [4.485, 0.013, 5.407], [6.329, 3.866, 12.954], [4.47, 0.942, 7.922], [9.627, 10.229, 15.04], [0.477, 1.61, 8.065], [4.698, 9.013, 7.47], [1.615, 8.083, 7.257], [5.424, 6.291, 13.064], [10.262, 5.9, 9.493], [4.222, 6.594, 6.751], [10.412, 4.332, 11.449], [7.881, 3.362, 10.996], [10.227, 4.294, 7.407], [6.672, 10.283, 8.784], [4.58, 9.046, 11.268], [3.663, 4.373, 13.151], [5.058, 1.201, 6.404], [6.58, 8.283, 14.419], [3.952, 9.093, 6.006], [10.234, 10.522, 9.943], [4.401, 7.62, 5.47], [2.312, 8.982, 6.048], [0.42, 6.954, 7.184], [2.306, 7.328, 12.969], [8.428, 6.353, 7.683], [4.365, 3.461, 9.956], [5.656, 6.439, 7.493], [0.978, 8.328, 10.919], [4.059, 3.789, 8.345], [2.977, 2.869, 12.704], [3.363, 2.749, 11.097], [7.146, 3.202, 9.572], [4.502, 2.638, 5.954], [7.608, 0.792, 7.885], [0.862, 3.185, 7.882], [8.03, 2.126, 8.757], [7.42, 7.875, 10.91], [7.276, 1.44, 12.966], [0.781, 4.93, 10.274], [9.959, 5.845, 7.923], [2.048, 3.235, 6.782], [8.801, 8.504, 10.402], [10.395, 0.1, 8.319], [6.833, 6.958, 9.743], [1.39, 3.783, 9.309], [3.802, 5.15, 6.149], [4.325, 10.028, 10.018], [3.601, 1.861, 13.779], [8.996, 0.065, 7.456], [0.41, 5.048, 13.981], [5.127, 4.815, 12.446], [0.916, 9.347, 8.057], [7.644, 2.93, 12.555], [5.692, 2.537, 9.868], [6.189, 8.83, 11.353], [6.688, 1.162, 6.569], [1.999, 5.818, 10.828], [2.917, 7.122, 7.666], [7.788, 7.067, 12.263], [4.194, 5.71, 18.888], [3.144, 0.542, 16.727], [9.236, 7.821, 19.737], [6.91, 0.62, 23.59], [5.267, 8.057, 15.995], [1.191, 8.588, 19.321], [8.84, 6.397, 21.95], [4.716, 2.411, 16.652], [6.707, 1.97, 18.593], [10.104, 4.356, 21.208], [8.362, 1.626, 16.234], [8.087, 3.165, 17.437], [9.573, 6.159, 15.166], [2.75, 7.69, 17.487], [0.679, 4.307, 17.323], [5.234, 7.463, 19.147], [0.322, 2.731, 20.296], [5.437, 6.197, 22.459], [9.415, 10.201, 18.569], [5.825, 2.472, 20.505], [4.778, 9.152, 17.718], [3.75, 9.788, 22.418], [2.76, 9.531, 18.254], [10.503, 6.314, 20.649], [7.776, 7.975, 21.244], [2.716, 4.056, 16.704], [9.371, 4.45, 16.398], [3.728, 8.415, 20.059], [6.822, 5.198, 23.433], [9.312, 7.511, 16.787], [0.542, 7.898, 21.714], [5.67, 10.239, 22.399], [0.766, 7.571, 17.585], [0.998, 9.583, 16.986], [7.584, 3.063, 21.5], [6.243, 6.547, 20.649], [4.68, 6.026, 15.914], [4.267, 3.192, 19.132], [2.162, 2.86, 21.334], [1.016, 6.06, 16.185], [2.914, 0.932, 21.162], [6.235, 8.267, 22.57], [0.888, 2.167, 16.901], [5.623, 0.578, 17.592], [0.285, 5.86, 18.662], [6.555, 0.652, 20.782], [4.796, 4.484, 21.436], [1.614, 1.039, 19.332], [3.683, 6.928, 22.962], [3.162, 4.511, 20.375], [6.649, 4.466, 17.505], [10.166, 0.569, 16.872], [8.718, 9.654, 21.861], [10.062, 1.188, 21.305], [1.487, 9.858, 13.957], [9.074, 2.784, 23.539], [10.204, 7.802, 14.204], [2.01, 6.023, 20.927], [4.63, 1.674, 21.986], [8.082, 8.544, 18.047], [7.168, 9.879, 16.917], [8.352, 1.312, 22.42], [6.473, 7.267, 17.505], [10.379, 9.67, 20.543], [8.476, 4.439, 22.635], [9.628, 3.08, 18.69], [1.697, 3.688, 19.019], [4.063, 0.676, 19.216], [2.633, 8.056, 21.717], [1.628, 9.987, 21.466], [2.797, 2.179, 17.937], [4.737, 4.565, 17.303], [4.045, 1.308, 15.336], [7.451, 10.651, 14.631], [4.04, 9.638, 12.635], [5.383, 0.193, 15.461], [2.741, 5.988, 14.799], [9.073, 3.272, 13.32], [2.868, 8.91, 13.652], [6.801, 8.785, 19.617], [1.374, 2.876, 12.957], [3.554, 8.133, 15.019]]}, "notes_on_the_results": {"known_limit": "Where our DFT code holds a lanthanide's 4f shell in the core, it uses pslibrary's PAW files with an added f projector. That projector was set by agreement with VASP, so a repeat in VASP isn't wholly independent. "}, "run_times": ["melt and quench of 2 cells with the learned potential PET-MAD, 64 runs (154 atoms): 1,965 to 4,939 s each on 4 vCPUs (AMD EPYC, Intel Xeon).", "r²SCAN relaxation in our DFT code, 126 runs (154 atoms): 100 to 594 s each on 16 vCPUs (AMD EPYC, Intel Xeon).", "HSE06 single point in our DFT code, 4 runs (154 atoms): 413 to 609 s each on 16 vCPUs (AMD EPYC)."]}